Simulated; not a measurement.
{"formula": "EuNb8O14", "space_group": "Pbam", "property": "Bader charges", "method": {"name": "r²SCAN, with Bader's analysis of the density", "program": "our DFT code", "known_error": "In our tests on over 100 crystals, our DFT code's and VASP's mean charges of an element differed by 0.01 e in the median, and by about 0.3 e at most, in perchlorates, where our DFT code's match a calculation with all the electrons."}, "notes": ["Sites are numbered by element in the order of the structure's list, and are given only where an element's atoms differ by 0.05 e or more.", "A Bader charge is not an oxidation state: in a salt it's usually smaller, and in an alloy it also counts how the atoms share the space.", "Our own script averages the atoms' charges, and gives any maximum of the density on a bond between two like atoms of a non-metal or metalloid to those atoms.", "Electrons between the atoms, as in an electride, count as an atom's unless the density has a maximum there.", "The remaining notes are on the crystal's structure and ground state.", "r²SCAN can make the volume of a compound of divalent Eu 5% too small.", "r²SCAN can choose the wrong magnetic order in a metal."], "caution": "The crystal's structure or ground state is in some doubt; see the notes after the results.", "values": {"mean_charges_e": {"Eu": 1.76, "Nb": 2.0, "O": -1.27}, "charges_of_unlike_sites_e": {"Nb1": 1.76, "Nb2": 2.8, "Nb3": 1.72, "O1": -1.25, "O2": -1.32, "O3": -1.28, "O4": -1.21, "O5": -1.26, "O6": -1.3}, "mean_basin_volumes_Å3": {"Eu": 18.0, "Nb": 11.1, "O": 12.5}}, "structure": {"cell": {"a": 9.222, "b": 10.292, "c": 5.949}, "sites": [["Eu", "2a", 0, 0, 0], ["Nb", "4g", 0.1197, 0.3352, 0], ["Nb", "4h", 0.1161, 0.8369, 0.5], ["Nb", "8i", 0.1258, 0.5766, 0.2312], ["O", "2b", 0, 0, 0.5], ["O", "2d", 0, 0.5, 0.5], ["O", "4g", 0.2344, 0.1504, 0], ["O", "4h", 0.2335, 0.6805, 0.5], ["O", "8i", 0.0053, 0.7535, 0.2463], ["O", "8i", 0.2379, 0.9141, 0.2456]], "relaxed_in": "r²SCAN", "starting_structure": "a calculated one from the Materials Project"}, "ground_state": {"method": "r²SCAN", "program": "our DFT code", "energy_above_hull_meV_per_atom": 0, "magnetic_order": "ferromagnetic", "kind_of_order_is_decided_in_this_method": false}, "notes_on_the_results": {"notes": ["The remaining notes are on the crystal's structure and ground state.", "The magnetic order is undecided, since the lowest states are too close to rank with confidence.", "r²SCAN puts europium's filled 4f states too high, which often closes a gap, and then makes its magnetic order unreliable. In that functional the crystal's electrons nearly fill whole bands, so the real one may well be a semiconductor."]}, "run_times": {"this_property": ["Our DFT code, r²SCAN single point with Bader charges (46 atoms, 168 k-points, spin-polarised): 3.3 min on 16 vCPUs (AMD EPYC)."]}}